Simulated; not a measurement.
{"formula": "Ti6NbZn", "space_group": "P4/mmm", "property": "magnetic ground state among collinear orders", "method": {"name": "r²SCAN", "program": "dft", "known_error": "On metals with no moment on V to Ni or in an f shell in our tests, it told rightly whether a magnet has a net moment or is an antiferromagnet in 4 of 7, gave moments to 7 of 18 that have no magnetic order, and made weak magnets' moments several times too large. Its competing phases and elements may have used any of our builds. Put on one zero, their energies agreed within 0.13 meV per atom in nine of ten, but about one magnetic run in fifty ended in another state."}, "notes": ["The moments are spins alone, and a site's is that within a sphere whose radius is about 0.4 of its atom's shortest bond.", "A label such as Ti1 counts that element's sites, in the structure's order.", "r²SCAN can give a metal moments that are too large, or that the real one lacks, and can choose the wrong order."], "caution": "Some of these results are doubtful; see the notes after them.", "structure": {"cell": {"a": 4.043, "c": 8.297}, "sites": [["Ti", "1a", 0, 0, 0], ["Ti", "1b", 0, 0, 0.5], ["Ti", "4i", 0, 0.5, 0.254], ["Nb", "1c", 0.5, 0.5, 0], ["Zn", "1d", 0.5, 0.5, 0.5]], "relaxed_in": "r²SCAN", "starting_structure": "a calculated one from the Alexandria database"}, "values": {"magnetic_order": "antiferromagnetic", "kind_of_order_is_decided_in_this_method": true, "net_moment_μB_per_formula_unit": 0.0, "site_moments_μB": {"Ti1": [0.17, -0.17], "Ti2": [0.99, -0.99]}, "list_of_orders": [{"order": "the ground state's order (spins opposed in all of the Ti2–Ti2 pairs at 4.04 Å)", "energy_meV_per_magnetic_atom": -17.8}, {"order": "parallel spins", "energy_meV_per_magnetic_atom": 0}]}, "ground_state": {"method": "r²SCAN", "program": "dft", "energy_above_hull_meV_per_atom": 69}, "notes_on_the_results": {"notes": ["By their coarse meshes of k-points, the list's energies can be several meV off.", "Spins are opposed in all of the Ti2–Ti2 pairs at 4.04 Å and in none at 5.72 Å. The spins form alternating (110) layers, 2.9 Å apart.", "This is the lowest state found from 28 collinear starts. The list's distances and energies, per magnetic atom, are from rougher runs with fewer k-points, on one structure close to the final one. With the two compared states relaxed and with the full k-points, this state lies 18.1 meV per magnetic atom below parallel spins. The atoms that count as magnetic here are 1/6 of the Ti."]}}